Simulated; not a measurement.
{"formula": "C16H16Se4", "space_group": "P2_1/c", "property": "Bader charges", "method": {"name": "r²SCAN+rVV10, with Bader's analysis of an all-electron density by linearised augmented plane waves (LAPW), on the structure that was relaxed by PAW", "program": "dft", "known_error": "We give no figure for the error by LAPW, which is used since the crystal has a C–C bond under 1.3 Å. How the electrons of a short C–C bond, triple or double, are divided between its two carbons is sensitive to the method and the basis, so those carbons' own charges are less sure than an element's mean."}, "notes": ["Sites are numbered by element in the order of the structure's list, and are given only where an element's atoms differ by 0.05 e or more.", "A Bader charge is not an oxidation state: in a salt it's usually smaller, and in an alloy it also counts how the atoms share the space.", "Our own script averages the atoms' charges, and gives any maximum of the density on a bond between two like atoms of a non-metal or metalloid to those atoms.", "The remaining notes are on the crystal's structure and ground state.", "In a crystal of molecules, the gap in r²SCAN+rVV10 was typically 35 to 45% narrower than by G₀W₀ in our tests."], "values": {"mean_charges_e": {"C": -0.13, "H": 0.02, "Se": 0.43}, "charges_of_unlike_sites_e": {"C1": -0.13, "C2": -0.24, "C3": -0.21, "C4": 0.06, "C5": 0.06, "C6": -0.21, "C7": -0.25, "C8": -0.12}, "mean_basin_volumes_Å3": {"C": 11.9, "H": 6.2, "Se": 28.9}}, "structure": {"cell": {"a": 9.326, "b": 11.516, "c": 8.521, "beta": 117.64}, "sites": [["C", "4e", 0.1056, 0.1339, 0.1086], ["C", "4e", 0.1102, 0.5139, 0.8758], ["C", "4e", 0.1887, 0.5955, 0.9677], ["C", "4e", 0.2367, 0.176, 0.7493], ["C", "4e", 0.2627, 0.198, 0.2166], ["C", "4e", 0.2726, 0.6878, 0.0636], ["C", "4e", 0.3469, 0.7265, 0.6469], ["C", "4e", 0.3891, 0.1063, 0.8535], ["H", "4e", 0.0202, 0.1839, -0.0059], ["H", "4e", 0.1249, 0.0494, 0.0642], ["H", "4e", 0.166, 0.1718, 0.8223], ["H", "4e", 0.1631, 0.1332, 0.6226], ["H", "4e", 0.3358, 0.1524, 0.3414], ["H", "4e", 0.332, 0.1946, 0.1421], ["H", "4e", 0.3612, 0.0155, 0.8636], ["H", "4e", 0.4649, 0.1407, 0.986], ["Se", "4e", 0.0183, 0.6027, 0.2594], ["Se", "4e", 0.4639, 0.5991, 0.7573]], "relaxed_in": "r²SCAN+rVV10", "starting_structure": "a measured one from the Crystallography Open Database"}, "ground_state": {"method": "r²SCAN+rVV10", "program": "dft", "energy_above_hull_meV_per_atom": 373, "magnetic_order": "none"}, "run_times": {"this_property": ["r²SCAN+rVV10 all-electron LAPW single point with Bader charges (72 atoms, 48 k-points): 7.7 min on 16 vCPUs (Intel Xeon)."]}}